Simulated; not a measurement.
{"series": "Loss of Cl from CClₙ as a radical, in the gas", "what_changes": "the number of ligands, n", "about": "These values are gathered from the members' own records, and the series may have further members that aren't given here. A pair of members is compared in the methods that have both. The methods disagree on it if two put it in opposite orders, each by more than any stated margin, and it's otherwise too close to tell if one is within that margin. Signs are counted likewise. A percentage is null where the mean size is within the margin. Agreement between methods doesn't show that they're right.", "quantities": [{"quantity": "the reaction's enthalpy at 298 K, in kJ/mol", "methods_and_checks": ["Single points, in Gaussian bases, on PBE0-D3(BJ) structures, with shared vibrational and spin–orbit terms. CCSD(T) is in a triple-zeta basis, with MP2's correction to quadruple zeta. A member may never have been made. The check that follows covers only the members that are marked as within it. On 36 measured main-group bond enthalpies (nearly all to H, halogens or alkyls, and none of them to Ga or In), ωB97M-V is off by a mean of 10 kJ/mol (3.1%), and passes the marks that were set beforehand."], "members": [{"member": "CCl4", "note": "It's within the check.", "ωB97M-V": 286.8, "PBE0-D3(BJ)": 271.6, "r²SCAN-D4": 264.8, "ωB97M(2)": 286.4, "CCSD(T)": 281.4}, {"member": "CCl2", "note": "It's within the check.", "ωB97M-V": 328.2, "PBE0-D3(BJ)": 328.2, "r²SCAN-D4": 328.6, "ωB97M(2)": 323.3, "CCSD(T)": 316.7}, {"member": "CCl", "note": "It's within the check.", "ωB97M-V": 408.3, "PBE0-D3(BJ)": 420.6, "r²SCAN-D4": 419.6, "ωB97M(2)": 396.7, "CCSD(T)": 391.7}], "agreement": {"margin": 4.0, "all methods": {"on_each_member's_sign": {"agree": 3, "disagree": 0}, "on_each_pair's_order": {"agree": 3, "disagree": 0}}, "PBE0-D3(BJ) against ωB97M-V": {"on_each_member's_sign": {"agree": 3, "disagree": 0}, "on_each_pair's_order": {"agree": 3, "disagree": 0}, "mean_difference": -0.967, "mean_absolute_difference_as_percent_of_the_mean_size": 2.7, "mean_absolute_difference_in_changes_between_members_as_percent_of_their_mean_size": 22.6}, "r²SCAN-D4 against ωB97M-V": {"on_each_member's_sign": {"agree": 3, "disagree": 0}, "on_each_pair's_order": {"agree": 3, "disagree": 0}, "mean_difference": -3.43, "mean_absolute_difference_as_percent_of_the_mean_size": 3.3, "mean_absolute_difference_in_changes_between_members_as_percent_of_their_mean_size": 27.4}, "ωB97M(2) against ωB97M-V": {"on_each_member's_sign": {"agree": 3, "disagree": 0}, "on_each_pair's_order": {"agree": 3, "disagree": 0}, "mean_difference": -5.63, "mean_absolute_difference_as_percent_of_the_mean_size": 1.7, "mean_absolute_difference_in_changes_between_members_as_percent_of_their_mean_size": 9.2}, "CCSD(T) against ωB97M-V": {"on_each_member's_sign": {"agree": 3, "disagree": 0}, "on_each_pair's_order": {"agree": 3, "disagree": 0}, "mean_difference": -11.2, "mean_absolute_difference_as_percent_of_the_mean_size": 3.3, "mean_absolute_difference_in_changes_between_members_as_percent_of_their_mean_size": 9.2}}}, {"quantity": "the length of the bond that breaks, in Å", "methods_and_checks": ["Relaxed in PBE0-D3(BJ), in the DFT code. On 33 measured gas-phase bond lengths, PBE0-D3(BJ) is off by a mean of 0.009 Å (0.5%), and passes the marks that were set beforehand."], "members": [{"member": "CCl4", "PBE0-D3(BJ)": 1.763}, {"member": "CCl2", "PBE0-D3(BJ)": 1.708}, {"member": "CCl", "PBE0-D3(BJ)": 1.644}]}]}